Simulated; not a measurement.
{"formula": "Ba2SrMoO6", "space_group": "I4/m", "property": "Seebeck coefficient against doping and temperature", "of": {"carriers": "electrons"}, "method": {"name": "Boltzmann equation at a constant relaxation time, on r²SCAN's bands with spin–orbit coupling", "program": "The DFT code and BoltzTraP2 26.3.1", "known_error": "In our only tests with gaps over 1 eV in r²SCAN, on three oxides and TiCoSb, whose gaps reach 2.2 eV, it fell short of all 14 measured coefficients, typically by a third."}, "notes": ["BoltzTraP2 interpolated the bands from 188 k-points that symmetry leaves distinct, and misses further points near the edges by about 2 meV.", "Each mass is that of one parabolic band with as many electrons and the same conductivity or Seebeck coefficient.", "The values without an axis are for grains of all orientations side by side.", "While one sign of carrier conducts, the coefficient depends on how the relaxation time changes with energy, and not on its length. The second set of values has scattering in proportion to the density of states, which in doped crystals missed measurements by more, nearly always falling short, and sometimes had the wrong sign.", "Doping only moves the Fermi level in the static crystal's bands, which is crude at 10²¹ per cm³. Phonon drag and polarons are left out, and whether the crystal can be so doped or so heated isn't calculated.", "The remaining notes are on the crystal's structure and ground state.", "The gap in r²SCAN is typically 20 to 30% too narrow, by our tests."], "values": {"net_doping_per_cm3": [1e+18, 1e+19, 1e+20, 1e+21], "seebeck_coefficient_microvolt_per_K": {"300 K": [-567, -370, -186, -67], "600 K": [-672, -474, -281, -118], "900 K": [-729, -531, -335, -152]}, "seebeck_coefficient_with_scattering_by_density_of_states_microvolt_per_K": {"300 K": [-506, -310, -130, -28], "600 K": [-600, -402, -210, -58], "900 K": [-656, -458, -263, -87]}, "seebeck_coefficient_by_axis_microvolt_per_K": {"a": {"300 K": [-569, -372, -189, -70], "600 K": [-678, -480, -287, -123], "900 K": [-735, -537, -340, -157]}, "c": {"300 K": [-564, -367, -182, -61], "600 K": [-664, -466, -273, -111], "900 K": [-720, -522, -326, -145]}}, "conductivity_over_relaxation_time_1e18_per_ohm_m_s": {"300 K": [0.028, 0.28, 2.7, 24], "600 K": [0.025, 0.25, 2.5, 22], "900 K": [0.022, 0.22, 2.1, 19]}, "conductivity_over_relaxation_time_by_axis_1e18_per_ohm_m_s": {"a": {"300 K": [0.023, 0.23, 2.3, 21], "600 K": [0.022, 0.22, 2.1, 20], "900 K": [0.019, 0.19, 1.9, 17]}, "c": {"300 K": [0.037, 0.37, 3.6, 29], "600 K": [0.032, 0.32, 3.2, 26], "900 K": [0.027, 0.27, 2.6, 22]}}, "fermi_level_above_the_conduction_band_bottom_eV": {"300 K": [-0.1, -0.04, 0.03, 0.17], "600 K": [-0.27, -0.15, -0.02, 0.15], "900 K": [-0.47, -0.29, -0.1, 0.11]}, "conductivity_mass_in_electron_masses": {"300 K": [1.0, 1.0, 1.0, 1.2], "600 K": [1.1, 1.1, 1.1, 1.3], "900 K": [1.3, 1.3, 1.3, 1.5]}, "seebeck_mass_in_electron_masses": {"300 K": [1.8, 1.8, 1.8, 2.3], "600 K": [2.0, 2.0, 2.0, 2.2], "900 K": [2.1, 2.1, 2.1, 2.1]}, "highest_power_factor_over_relaxation_time_1e10_W_per_m_K2_s": {"300 K": 11, "600 K": 31, "900 K": 44}, "doping_at_that_power_factor_per_cm3": {"300 K": 5e+20, "600 K": 7e+20, "900 K": 8e+20}, "seebeck_coefficient_at_that_power_factor_microvolt_per_K": {"300 K": -93, "600 K": -139, "900 K": -166}, "with_a_coefficient_of_at_least_100_microvolt_per_K": {"highest_power_factor_over_relaxation_time_1e10_W_per_m_K2_s": {"300 K": 11}, "doping_at_that_power_factor_per_cm3": {"300 K": 4e+20}, "seebeck_coefficient_at_that_power_factor_microvolt_per_K": {"300 K": -100}}, "gap_of_these_bands_eV": 2.64}, "structure": {"cell": {"a": 6.016, "c": 8.695}, "sites": [["Ba", "4d", 0, 0.5, 0.25], ["Sr", "2a", 0, 0, 0], ["Mo", "2b", 0, 0, 0.5], ["O", "4e", 0, 0, 0.2779], ["O", "8h", 0.2266, 0.3344, 0]], "relaxed_in": "r²SCAN", "starting_structure": "a calculated one from the Open Quantum Materials Database"}, "ground_state": {"method": "r²SCAN", "program": "dft", "energy_above_hull_meV_per_atom": 0, "magnetic_order": "none"}, "notes_on_the_results": {"notes": ["The bands have a gap of 2.64 eV, against a gap of 2.64 eV without spin–orbit coupling.", "Within 0.3 eV of their bottom, the conduction bands have minima at the zone-boundary point k = (0.5, 0.5, 0) (2 valleys) and at the zone-boundary point k = (0, 0, 1) (one valley, 0.10 eV higher). Here k is in the reciprocal axes of the conventional cell. Valleys with a barrier of under 15 meV between them count as one.", "The highest power factor is sought among the dopings of 10¹⁷ to 10²¹ per cm³ that give the coefficient the carriers' own sign, and leave the Fermi level within 0.5 eV of the gap. At 300 K its coefficient is under 100 μV/K in size, so the carriers' own conduction of heat would leave a poor thermoelectric."]}, "run_times": {"this_property": ["r²SCAN+SOC single point with band energies, 3 runs (10 atoms, 4×4×4 k-mesh): from 11 s (bands at 25 k-points) to 38 s (bands at 167 k-points) on 16 vCPUs (Intel Xeon), summing to 64 s.", "BoltzTraP2, band interpolation and Boltzmann transport (10 atoms, 12 bands, 188 irreducible k-points): 10 s on 4 vCPUs (AMD EPYC).", "BoltzTraP2, band interpolation and search for valleys (10 atoms, 12 bands, 188 irreducible k-points): 5 s on 4 vCPUs (AMD EPYC).", "Together these used 18 vCPU-minutes."]}}